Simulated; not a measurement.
{"subject": "A step of wet etching: the Si–Br bond of SiH(SiH₃)₂–Br, attacked in water by water, with 3 further water molecules", "context": "The cluster is a free molecule that stands for one site of silicon after a halogen's etch, with no lattice to hold it. The etchant is met in rinses and every aqueous bath. Clusters and etchants are crossed systematically, so this needn't be a workable etch, and one step's rate isn't a film's etch rate.", "cluster_smiles": "[SiH3][SiH:1]([SiH3])[Br:2]", "etchant_smiles": "[OH2:3]", "numbered_atoms": "1 is the centre, 2 leaves it, and 3 or an atom like it attacks. Protons on N, O, S and halogens are free to move, so the names are of the starting forms.", "total_charge": 0, "method": {"search": "A learned potential (OrbMol-v2), with a correction for the solvent that we fitted to DFT, searched at random for the complexes, intermediates and saddles, with protons passing directly or by way of the other molecules. It kept only paths on which the named etchant breaks the named bond, though a water may bind the centre too, and which leave the cluster's other bonds whole. So an attack by another of the molecules, on another bond or on a capping group may be faster. Most of that search ran on a quicker network that we taught to copy the potential, which then refined the lowest. All structures are closed shells, so no path by way of radicals, or of the solid's own electrons and holes, was searched.", "structures_and_vibrations": "B3LYP-D4 in PySCF, in a C-PCM continuum of water with SMD's radii (but at least 2 Å for metals), then converged the lowest candidates, followed each saddle downhill to both its ends by relaxations in short steps, and gave the vibrations, by differences of its forces. Its basis is def2-SVP on H to F, and def2-TZVP on heavier atoms without the main groups' f functions, with diffuse functions on N, chalcogens and halogens. Every structure, vibration and energy here is from DFT or beyond. ", "energies": "Final energies are single points by PySCF, in the def2-TZVPD basis with density fitting, in SMD's continuum of water at 25 °C, with SMD18's radii for Br and I and at least 2 Å for each metal. Elements past Kr have def2's scalar-relativistic core potentials, and there is no other relativity, no spin–orbit coupling and no counterpoise correction. The second continuum is C-PCM, with 1.2 times the van der Waals radii (1.32 Å for H, and at least 2.4 Å for metals) and no surface tensions. The values in a vacuum are on the same structures. There most ions with two or more negative charges don't bind their last electrons, which only the basis holds in. CCSD(T) is a composite estimate of its basis limit in a vacuum, with ωB97M-V's solvation energy added: Hartree–Fock in quadruple zeta, MP2's correlation extrapolated from triple and quadruple zeta (both by PySCF), and Psi4's DLPNO-CCSD(T) less its local MP2 in triple zeta, with its normal cut-offs, but for a tight one on pairs and looser ones on triples. The bases are jun-cc-pV(n+d)Z for H, B to F and Al to Cl, cc-pwCVnZ for the d block, and aug-cc-pwCVnZ less its highest diffuse shell for the heavier p block, with core potentials from Cu on. The d block's outer cores and the heavier p block's d shells are correlated, and other cores are frozen. On 14 small reactions of ours, the local approximation was 0.014 eV (0.6% of their mean size) from canonical CCSD(T) on average, and at most 0.04 eV (3%), and bound every complex a little too weakly.", "charges_and_bond_orders": "Charges, Wiberg's bond orders (both in intrinsic atomic orbitals) and frontier levels are ωB97M-V's in SMD. Atoms are numbered by their lines in that point's own structure, and angles are in degrees.", "free_energies": "A free energy adds to each method's energy the zero-point and thermal terms of a rigid rotor and harmonic oscillator, with Grimme's free-rotor entropy for soft modes, at 1 mol/L. Each state is the lowest arrangement that was found for it, with no symmetry number or entropy of conformers, so values are for one bond. Changes of conformer and of hydrogen bonds, the moves of protons away from an intermediate's centre or within the reactants' and products' complexes, and a metal's uptake of water are all taken to be fast.", "barriers_and_rates": "The barrier is the largest rise in free energy along the path, from the separate reactants, their complex, or any intermediate that is reached before that rise's top. B3LYP-D4, with estimated thermal terms, judges which minima off the path are so reached. But where such a minimum seemed deep enough to raise the barrier, and its way in lay within about 30 kJ/mol of that top, ωB97M-V at 25 °C settles it for all methods. Every method's barrier is along the path that is lowest by ωB97M-V, which needn't be its own lowest. Rates are Eyring's, with no tunnelling or recrossing. The continuum is that of pure water at 25 °C at every temperature, which is a rough stand-in for a hot or concentrated bath, and its own entropy is counted in the energy. Bringing molecules together costs a gas's entropy here, so a barrier from the separate reactants probably grows too fast with temperature, by roughly 15 kJ/mol in 100 K, and these rates give no reliable activation energy."}, "known_errors": "These calculations missed their check against measurements, in every method. On 31 measured rates of molecules in water, ωB97M-V's barriers are 13 kJ/mol (17%) off on average, which is over a hundredfold in rate. It orders 49 of 53 clearly different pairs of molecules' rates rightly, but its differences are about as far off as the measured ones are large. Against 19 etch rates of Si, Ge and their compounds, each taken as one site's barrier, it's 27 kJ/mol (30%) off, and orders only 16 of 21 clear pairs rightly, so it doesn't predict selectivities. Its 22 activation energies are 30 kJ/mol (51%) too low on average. No molecule tested an oxidation, fluoride's attack on Si, or any bond of Si or Ge but Si–O, and nothing tested HfO₂, ZrO₂, a low-k film or any III–V compound but AlN. In our own tests, three new searches in place of the one, with an earlier and less thorough way of following them up, moved 102 barriers by 4 kJ/mol (6%) on average, 13 of them by over 10, and by at most 26. Converging and vibrating the structures again in a triple-zeta basis on every atom moved 21 smaller cases' barriers by 1.2 kJ/mol (1.4%) on average, and by at most 4. The forces leave out the grid's response. Adding it, on a finer grid, moved 34 structures' free energies by 0.3 kJ/mol on average (0.4% of a typical barrier), and by at most 3.", "separate_reactants": {"about": "The zero of every level is the cluster alone at 1 mol/L, and the etchant together with its waters at 13.8 mol/L, which is pure water's 55.3 shared among such clusters, each in the continuum.", "cluster": {"centre": "Si2", "centre's_charge": 0.34, "centre's_neighbours": [{"atoms": "Si2–Br4", "group": "Br, which leaves", "length_ang": 2.293, "bond_order": 0.87, "charge": -0.33, "hydrogen_bonds_accepted": 0}, {"atoms": "Si2–Si1", "group": "SiH₃", "length_ang": 2.345, "bond_order": 0.98, "charge": 0.41, "angle_from_the_leaving_atom": 106}, {"atoms": "Si2–Si3", "group": "SiH₃", "length_ang": 2.346, "bond_order": 0.98, "charge": 0.41, "angle_from_the_leaving_atom": 106}, {"atoms": "Si2–H8", "group": "H", "length_ang": 1.485, "bond_order": 0.94, "charge": -0.11, "angle_from_the_leaving_atom": 105}], "highest_filled_eV": -9.566, "lowest_empty_eV": 0.53}, "etchant_with_its_waters": {"molecules": "4 H₂O", "highest_filled_eV": -11.552}}, "mechanism": "associative: the centre takes a new group, and the bond breaks afterwards", "lowest_path_found": [{"point": "the reactants' complex", "molecules": "Si₃H₇Br + 4 H₂O", "free_energy_at_25_C_kJ_per_mol": {"ωB97M-V": 18.0, "PBE0-D3(BJ)": 20.6, "r²SCAN-D4": 19.7, "LC-ωPBE-D3(BJ)": 19.7, "ωB97M-V in C-PCM": 19.5}, "energy_without_thermal_terms_by_ωB97M-V_kJ_per_mol": -25.4, "centre": "Si2", "centre's_charge": 0.36, "centre's_neighbours": [{"atoms": "Si2–Br4", "group": "Br, which leaves", "length_ang": 2.358, "bond_order": 0.76, "charge": -0.41, "hydrogen_bonds_accepted": 0}, {"atoms": "Si2–Si1", "group": "SiH₃", "length_ang": 2.343, "bond_order": 0.98, "charge": 0.41, "angle_from_the_leaving_atom": 100}, {"atoms": "Si2–Si3", "group": "SiH₃", "length_ang": 2.344, "bond_order": 0.98, "charge": 0.42, "angle_from_the_leaving_atom": 104}, {"atoms": "Si2–H12", "group": "H", "length_ang": 1.477, "bond_order": 0.94, "charge": -0.11, "angle_from_the_leaving_atom": 100}], "imaginary_modes_counted_as_real_per_cm": ["3i"]}, {"point": "held point 1", "what": "No lower saddle was found for this part, in which Si2–O5 forms. In its place this is the structure relaxed with Si2–O5 held apart, from which DFT falls to the bonded side when it's let go.", "force_left_on_that_bond_eV_per_ang": 0.03, "free_energy_at_25_C_kJ_per_mol": {"ωB97M-V": 22.8, "PBE0-D3(BJ)": 23.3, "r²SCAN-D4": 22.9, "LC-ωPBE-D3(BJ)": 22.3, "ωB97M-V in C-PCM": 26.8}, "energy_without_thermal_terms_by_ωB97M-V_kJ_per_mol": -18.9, "centre": "Si2", "centre's_charge": 0.34, "centre's_neighbours": [{"atoms": "Si2–Br4", "group": "Br, which leaves", "length_ang": 2.304, "bond_order": 0.86, "charge": -0.33, "hydrogen_bonds_accepted": 0}, {"atoms": "Si2–Si1", "group": "SiH₃", "length_ang": 2.346, "bond_order": 0.98, "charge": 0.41, "angle_from_the_leaving_atom": 105}, {"atoms": "Si2–Si3", "group": "SiH₃", "length_ang": 2.346, "bond_order": 0.98, "charge": 0.41, "angle_from_the_leaving_atom": 105}, {"atoms": "Si2–O5", "group": "OH₂", "length_ang": 3.369, "bond_order": 0, "charge": -0.78, "hydrogen_bonds_accepted": 1, "angle_from_the_leaving_atom": 166}, {"atoms": "Si2–H12", "group": "H", "length_ang": 1.479, "bond_order": 0.94, "charge": -0.11, "angle_from_the_leaving_atom": 104}]}, {"point": "intermediate 1", "what": "an adduct", "molecules": "Si₃H₉OBr + 3 H₂O", "free_energy_at_25_C_kJ_per_mol": {"ωB97M-V": 9.0, "PBE0-D3(BJ)": 11.7, "r²SCAN-D4": 9.8, "LC-ωPBE-D3(BJ)": 12.6, "ωB97M-V in C-PCM": 6.7}, "energy_without_thermal_terms_by_ωB97M-V_kJ_per_mol": -43.5, "centre": "Si2", "centre's_charge": 0.51, "centre's_neighbours": [{"atoms": "Si2–Br4", "group": "Br, which leaves", "length_ang": 2.794, "bond_order": 0.33, "charge": -0.69, "hydrogen_bonds_accepted": 0}, {"atoms": "Si2–Si1", "group": "SiH₃", "length_ang": 2.342, "bond_order": 0.98, "charge": 0.39, "angle_from_the_leaving_atom": 83}, {"atoms": "Si2–Si3", "group": "SiH₃", "length_ang": 2.338, "bond_order": 0.99, "charge": 0.4, "angle_from_the_leaving_atom": 83}, {"atoms": "Si2–O6", "group": "OH₂", "length_ang": 1.857, "bond_order": 0.45, "charge": -0.73, "hydrogen_bonds_accepted": 0, "angle_from_the_leaving_atom": 176}, {"atoms": "Si2–H12", "group": "H", "length_ang": 1.475, "bond_order": 0.94, "charge": -0.12, "angle_from_the_leaving_atom": 84}]}, {"point": "saddle 1", "what": "Between the two ends of its descents, Si2–Br4 breaks and H23 moves from O8 to O7.", "unstable_mode_per_cm": "489i", "that_mode_mostly_changes": ["O7–H23", "O8–H23"], "free_energy_at_25_C_kJ_per_mol": {"ωB97M-V": 9.3, "PBE0-D3(BJ)": 9.4, "r²SCAN-D4": 5.8, "LC-ωPBE-D3(BJ)": 9.1, "ωB97M-V in C-PCM": 9.3}, "energy_without_thermal_terms_by_ωB97M-V_kJ_per_mol": -35.6, "centre": "Si2", "centre's_charge": 0.54, "centre's_neighbours": [{"atoms": "Si2–Br4", "group": "Br, which leaves", "length_ang": 2.906, "bond_order": 0.26, "charge": -0.68, "hydrogen_bonds_accepted": 1}, {"atoms": "Si2–Si1", "group": "SiH₃", "length_ang": 2.343, "bond_order": 0.98, "charge": 0.38, "angle_from_the_leaving_atom": 80}, {"atoms": "Si2–Si3", "group": "SiH₃", "length_ang": 2.34, "bond_order": 0.99, "charge": 0.41, "angle_from_the_leaving_atom": 82}, {"atoms": "Si2–O8", "group": "OH₂", "length_ang": 1.814, "bond_order": 0.51, "charge": -0.76, "hydrogen_bonds_accepted": 0, "angle_from_the_leaving_atom": 173}, {"atoms": "Si2–H12", "group": "H", "length_ang": 1.473, "bond_order": 0.94, "charge": -0.12, "angle_from_the_leaving_atom": 80}], "other_changing_bonds": [{"atoms": "O7–H23", "length_ang": 1.248, "bond_order": 0.38}, {"atoms": "O8–H23", "length_ang": 1.173, "bond_order": 0.45}]}, {"point": "the products' complex", "molecules": "Si₃H₈O + Br⁻ + H₃O⁺ + 2 H₂O", "free_energy_at_25_C_kJ_per_mol": {"ωB97M-V": -4.8, "PBE0-D3(BJ)": -9.9, "r²SCAN-D4": -13.7, "LC-ωPBE-D3(BJ)": -4.1, "ωB97M-V in C-PCM": -1.4}, "energy_without_thermal_terms_by_ωB97M-V_kJ_per_mol": -53.4, "centre": "Si2", "centre's_charge": 0.66, "centre's_neighbours": [{"atoms": "Si2–Br4", "group": "Br, which leaves", "length_ang": 4.149, "bond_order": 0, "charge": -0.79, "hydrogen_bonds_accepted": 2}, {"atoms": "Si2–Si1", "group": "SiH₃", "length_ang": 2.349, "bond_order": 0.98, "charge": 0.38}, {"atoms": "Si2–Si3", "group": "SiH₃", "length_ang": 2.354, "bond_order": 0.96, "charge": 0.35}, {"atoms": "Si2–O6", "group": "OH", "length_ang": 1.685, "bond_order": 0.72, "charge": -0.86, "hydrogen_bonds_accepted": 1}, {"atoms": "Si2–H12", "group": "H", "length_ang": 1.49, "bond_order": 0.92, "charge": -0.14}]}], "barrier": {"at_25_C_kJ_per_mol": {"ωB97M-V": 22.8, "PBE0-D3(BJ)": 23.3, "r²SCAN-D4": 22.9, "LC-ωPBE-D3(BJ)": 22.3, "ωB97M-V in C-PCM": 26.8}, "range_over_the_methods_kJ_per_mol": 4.5, "that_range_as_percent_of_ωB97M-V's_barrier": 20, "by_ωB97M-V_it_runs": "from the separate reactants to held point 1", "its_parts_by_ωB97M-V_kJ_per_mol": {"energy_in_a_vacuum": -17.9, "the_continuum": -1.0, "zero_point_energy": 1.9, "thermal_enthalpy": 3.4, "minus_T_times_entropy": 36.4}, "the_same_rise_by_the_structures'_B3LYP-D4_kJ_per_mol": 26.6}, "rates": [{"celsius": 25, "barrier_by_ωB97M-V_kJ_per_mol": 22.8, "log10_of_the_rate_per_second_in_pure_water": {"ωB97M-V": 8.8, "PBE0-D3(BJ)": 8.7, "r²SCAN-D4": 8.8, "LC-ωPBE-D3(BJ)": 8.9, "ωB97M-V in C-PCM": 8.1}}, {"celsius": 80, "barrier_by_ωB97M-V_kJ_per_mol": 30.6, "log10_of_the_rate_per_second_in_pure_water": {"ωB97M-V": 8.3, "PBE0-D3(BJ)": 8.3, "r²SCAN-D4": 8.3, "LC-ωPBE-D3(BJ)": 8.4, "ωB97M-V in C-PCM": 7.7}}, {"celsius": 160, "barrier_by_ωB97M-V_kJ_per_mol": 41.9, "log10_of_the_rate_per_second_in_pure_water": {"ωB97M-V": 7.9, "PBE0-D3(BJ)": 7.8, "r²SCAN-D4": 7.9, "LC-ωPBE-D3(BJ)": 8.0, "ωB97M-V in C-PCM": 7.4}}], "another_path": {"mechanism": "direct: no adduct of the new group was found to lie on the path", "points": ["the reactants' complex", {"point": "held point 2", "what": "No lower saddle was found for this part, in which Si2–O7 forms, Si2–Br4 breaks and H20 moves from O7 to O5. In its place this is the structure relaxed with Si2–O7 held apart, from which DFT falls to the bonded side when it's let go.", "force_left_on_that_bond_eV_per_ang": 0.06, "free_energy_at_25_C_kJ_per_mol": {"ωB97M-V": 23.1, "PBE0-D3(BJ)": 26.1, "r²SCAN-D4": 27.2, "LC-ωPBE-D3(BJ)": 22.5, "ωB97M-V in C-PCM": 32.4}, "energy_without_thermal_terms_by_ωB97M-V_kJ_per_mol": -10.6, "centre": "Si2", "centre's_charge": 0.34, "centre's_neighbours": [{"atoms": "Si2–Br4", "group": "Br, which leaves", "length_ang": 2.311, "bond_order": 0.84, "charge": -0.34, "hydrogen_bonds_accepted": 0}, {"atoms": "Si2–Si1", "group": "SiH₃", "length_ang": 2.347, "bond_order": 0.98, "charge": 0.41, "angle_from_the_leaving_atom": 103}, {"atoms": "Si2–Si3", "group": "SiH₃", "length_ang": 2.347, "bond_order": 0.98, "charge": 0.41, "angle_from_the_leaving_atom": 103}, {"atoms": "Si2–O7", "group": "OH₂", "length_ang": 3.368, "bond_order": 0, "charge": -0.84, "hydrogen_bonds_accepted": 0, "angle_from_the_leaving_atom": 173}, {"atoms": "Si2–H12", "group": "H", "length_ang": 1.482, "bond_order": 0.94, "charge": -0.1, "angle_from_the_leaving_atom": 104}], "other_imaginary_modes_counted_as_real_per_cm": ["36i"]}, "the products' complex"], "barrier_at_25_C_kJ_per_mol": {"ωB97M-V": 23.1, "PBE0-D3(BJ)": 26.1, "r²SCAN-D4": 27.2, "LC-ωPBE-D3(BJ)": 22.5, "ωB97M-V in C-PCM": 32.4}}, "net_reaction": {"about": "That bond's reaction with the neutral reagent, between separate molecules in the continuum with no explicit water, each at 1 mol/L but for water, which is pure. Against eight measured equilibria, ωB97M-V's net reactions are 28 kJ/mol (109%) too favourable for the four in which HF replaces a borate's OH, and 6 (47%) off on average for the rest.", "smiles": "O + [SiH3][SiH]([SiH3])Br >> Br + O[SiH]([SiH3])[SiH3]", "free_energy_at_25_C_kJ_per_mol": {"ωB97M-V": 19.3, "PBE0-D3(BJ)": 26.2, "r²SCAN-D4": 17.7, "LC-ωPBE-D3(BJ)": 21.7, "CCSD(T)": 22.3, "ωB97M-V in C-PCM": 12.8}, "energy_without_thermal_terms_by_ωB97M-V_kJ_per_mol": 35.5}, "starts_in_the_search": 12070, "doubts": ["Some of these results are doubtful; see the notes after them."], "series": ["Si–Br, with H or SiH₃ on the centre, in which what changes is the number of SiH₃ groups on the centre", "SiH(SiH₃)₂–Br with each etchant"], "structures_ang": {"the separate cluster": ["Si -1.070 0.109 1.702", "Si 0.748 0.381 0.246", "Si 0.482 -0.657 -1.841", "Br 0.914 2.629 -0.170", "H -1.217 -1.329 2.048", "H -2.302 0.583 1.023", "H -0.848 0.899 2.940", "H 2.032 0.007 0.890", "H 0.410 -2.129 -1.657", "H 1.629 -0.319 -2.721", "H -0.778 -0.173 -2.461"], "the reactants' complex": ["Si 2.491 -1.516 -0.575", "Si 1.633 0.310 0.616", "Si 0.865 -0.079 2.797", "Br 3.608 1.561 0.916", "O -0.641 -0.833 0.150", "O -2.492 1.785 -1.928", "O -0.810 -0.307 -2.559", "O -2.627 0.906 0.664", "H 3.693 -2.016 0.141", "H 2.900 -1.068 -1.933", "H 1.512 -2.624 -0.705", "H 0.841 1.278 -0.169", "H -0.374 0.703 3.043", "H 0.566 -1.523 2.974", "H 1.888 0.320 3.798", "H -1.402 -0.250 0.424", "H -0.844 -1.723 0.477", "H -1.903 1.062 -2.258", "H -3.317 1.688 -2.428", "H -0.696 -0.589 -1.621", "H 0.067 -0.003 -2.837", "H -2.315 1.610 1.253", "H -2.645 1.309 -0.241"], "held point 1": ["Si 2.630 -1.290 -0.689", "Si 1.584 0.464 0.465", "Si 1.076 0.052 2.718", "Br 3.155 2.148 0.520", "O -1.158 -1.435 -0.011", "O -2.108 1.937 -1.553", "O -1.065 -0.409 -2.548", "O -2.495 0.777 0.907", "H 3.909 -1.606 -0.003", "H 2.917 -0.858 -2.082", "H 1.772 -2.501 -0.714", "H 0.450 1.049 -0.282", "H 0.402 1.244 3.295", "H 0.196 -1.133 2.863", "H 2.349 -0.187 3.446", "H -1.664 -0.700 0.415", "H -1.694 -2.230 0.123", "H -1.738 1.136 -2.002", "H -2.928 2.140 -2.028", "H -1.039 -0.867 -1.671", "H -0.137 -0.315 -2.815", "H -2.026 1.295 1.579", "H -2.387 1.287 0.065"], "intermediate 1": ["Si -0.908 1.552 1.232", "Si -0.641 1.247 -1.075", "Si -2.334 0.151 -2.259", "Br -2.432 3.388 -1.202", "O 2.789 0.260 0.205", "O 0.601 -0.133 -1.097", "O 1.888 -1.581 2.070", "O 0.041 -2.320 0.145", "H -2.329 1.355 1.615", "H -0.097 0.562 1.998", "H -0.473 2.908 1.654", "H 0.257 2.172 -1.790", "H -1.956 -1.268 -2.523", "H -3.590 0.143 -1.469", "H -2.580 0.804 -3.570", "H 3.600 -0.038 -0.236", "H 2.617 -0.400 0.919", "H 0.313 -1.016 -0.668", "H 1.509 0.069 -0.671", "H 2.475 -2.238 2.478", "H 1.474 -1.113 2.814", "H -0.858 -2.334 0.508", "H 0.635 -2.170 0.919"], "saddle 1": ["Si -0.456 -1.738 -0.761", "Si 0.975 0.092 -0.458", "Si 2.959 0.113 -1.698", "Br -0.178 0.790 -3.032", "O -2.377 1.874 -0.725", "O -2.348 0.544 1.675", "O -0.080 0.262 2.942", "O 1.578 -0.165 1.233", "H -1.876 -1.336 -0.914", "H -0.371 -2.638 0.428", "H -0.039 -2.528 -1.947", "H 0.368 1.395 -0.133", "H 2.885 -0.864 -2.813", "H 3.237 1.466 -2.243", "H 4.107 -0.273 -0.827", "H -3.263 1.851 -1.118", "H -1.779 1.559 -1.439", "H -2.324 0.996 0.792", "H -2.772 -0.312 1.511", "H -0.171 -0.498 3.542", "H -0.971 0.361 2.465", "H 2.097 -0.964 1.430", "H 0.798 0.011 2.091"], "the products' complex": ["Si -0.308 0.007 -3.029", "Si -1.560 -0.360 -1.076", "Si -1.989 1.656 0.061", "Br -1.732 -1.657 2.862", "O 1.505 -1.143 3.047", "O -0.652 -1.412 -0.122", "O 2.254 1.524 -0.047", "O 1.827 -0.950 0.522", "H -1.117 0.818 -3.977", "H 0.052 -1.280 -3.681", "H 0.944 0.748 -2.719", "H -2.850 -1.015 -1.433", "H -3.046 1.513 1.094", "H -2.428 2.684 -0.922", "H -0.742 2.137 0.715", "H 1.941 -1.914 3.445", "H 0.535 -1.329 3.109", "H 0.889 -1.157 0.192", "H -1.013 -1.576 0.795", "H 1.532 2.058 0.326", "H 2.181 1.649 -1.008", "H 1.770 -1.034 1.551", "H 2.007 0.033 0.296"], "held point 2": ["Si -0.120 2.471 -1.183", "Si 0.890 0.583 -2.145", "Si 0.216 -1.554 -1.448", "Br 0.158 0.684 -4.335", "O -0.045 0.070 2.152", "O -2.491 0.328 0.809", "O 2.348 0.540 0.890", "O 0.157 -2.663 2.707", "H 0.412 3.674 -1.874", "H -1.583 2.387 -1.421", "H 0.143 2.584 0.271", "H 2.363 0.710 -2.252", "H -1.266 -1.571 -1.339", "H 0.812 -1.938 -0.146", "H 0.632 -2.531 -2.488", "H -0.015 -0.888 2.371", "H -0.874 0.186 1.638", "H -2.527 -0.074 -0.074", "H -2.790 1.240 0.671", "H 1.468 0.414 1.322", "H 2.514 1.492 0.941", "H -0.642 -3.054 3.094", "H 0.241 -3.090 1.839"]}, "notes_on_the_results": {"doubts": ["The highest point of the climb is held point 1, and no saddle, so the barrier is only a rough one."]}, "run_times": ["search by a learned potential (OrbMol-v2) plus a model of solvation, 4 runs (11 to 23 atoms): 17 to 1,121 s each on 16 vCPUs (AMD EPYC).", "convergence of saddles, with the descents to their ends, by B3LYP-D4 in C-PCM water, in PySCF, 3 runs (23 atoms): 303 to 446 s each on 8 vCPUs (AMD EPYC, Intel Xeon).", "relaxation of the lowest candidates by B3LYP-D4 in C-PCM water, in PySCF, 3 runs (23 atoms): 315 to 386 s each on 8 vCPUs (AMD EPYC).", "vibrations by B3LYP-D4 in C-PCM water, in PySCF, 6 runs (23 atoms): 515 to 706 s each on 16 vCPUs (AMD EPYC).", "relaxation of the lowest candidates by B3LYP-D4 in C-PCM water, in PySCF, 5 runs (2 to 12 atoms): 16 to 133 s each on 4 vCPUs (AMD EPYC, Intel Xeon).", "vibrations by B3LYP-D4 in C-PCM water, in PySCF, 5 runs (2 to 12 atoms): 7 to 242 s each on 4 vCPUs (AMD EPYC, Intel Xeon).", "search by a learned potential (OrbMol-v2) plus a model of solvation, 2 runs (2 to 3 atoms): 10 to 18 s each on 4 vCPUs (AMD EPYC).", "def2-TZVPD single points in PySCF, in four functionals in SMD water, and in ωB97M-V also in C-PCM and a vacuum, 11 runs (2 to 23 atoms): 16 to 667 s each on 4 vCPUs (AMD EPYC, Intel Xeon)."]}